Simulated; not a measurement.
{"formula": "RbMgAlF6", "space_group": "Imma", "property": "orbital make-up of the electronic states", "method": {"name": "r²SCAN, with Löwdin's projections of the states", "program": "our DFT code", "known_error": "In our tests on 61 crystals, our DFT code and VASP agreed within 0.05 eV on a centre and 1 point on a share nine times in ten, but another choice of orbitals often changes a share by 10 to 60% of itself, and typically moves a centre by 0.1 eV, or by 0.3 for an early metal's d and 0.7 for a metal's p."}, "notes": ["Our DFT code projects the states on free atoms' orbitals, made orthogonal by Löwdin's method, and our own script averages over energy, so counts and shares are approximate.", "A shell's centre is the mean energy of the middle 80% of its filled states, over all its element's atoms, and its marks are the means around their 10% and 90% points. Its count includes its share of the bonds, so a formally empty shell has one too.", "What a shell has below the lowest energy that is counted, as in the 2s bands of N, O and F, is left out, so its count can be short.", "Energies are from the valence-band top, and states are counted down to −12 eV, or −17 for Rb 4p. A shell may have gaps between its marks, so its centre is a mean and needn't be a level. Weight in a distant band can pull a mark far out, and the centre too.", "The shares of the highest filled and the lowest empty state are means over any states that are degenerate with them. Those within 0.3 eV can differ, since a flatter band nearby can outweigh that state.", "These states are calculated without spin–orbit coupling, which would split Rb 4p.", "The remaining notes are on the crystal's structure and ground state.", "The gap of a halide in r²SCAN is typically 25 to 35% too narrow, by our tests."], "caution": "Some of these results are doubtful; see the notes after them.", "values": {"filled_shells": {"Rb 4p": {"electrons_per_atom": 6.0, "centre_eV": -7.18, "lower_mark_eV": -7.3, "upper_mark_eV": -7.1}, "Al 3p": {"electrons_per_atom": 0.5, "centre_eV": -3.51, "lower_mark_eV": -5.2, "upper_mark_eV": -1.9}, "F 2p": {"electrons_per_atom": 5.8, "centre_eV": -1.78, "lower_mark_eV": -3.8, "upper_mark_eV": -0.4}}, "shares_within_0.3_eV_of_the_valence_band_top_percent": {"F 2p": 99, "the rest": 1}, "shares_within_0.3_eV_of_the_conduction_band_bottom_percent": {"F 2p": 1, "Al 3p": 1, "the rest": 98}, "shares_of_the_highest_filled_state_percent": {"F 2p": 100}, "shares_of_the_lowest_empty_state_percent": {"the rest": 100}}, "structure": {"cell": {"a": 6.997, "b": 7.112, "c": 9.945}, "sites": [["Rb", "4e", 0, 0.25, 0.6277], ["Mg", "4a", 0, 0, 0], ["Al", "4c", 0.25, 0.25, 0.25], ["F", "4e", 0, 0.25, 0.302], ["F", "4e", 0, 0.25, 0.9192], ["F", "16j", 0.2061, 0.0709, 0.1276]], "relaxed_in": "r²SCAN", "starting_structure": "a calculated one from the Materials Project"}, "ground_state": {"method": "r²SCAN", "program": "our DFT code", "energy_above_hull_meV_per_atom": 0, "magnetic_order": "none"}, "notes_on_the_results": {"notes": ["The highest energy at which Rb 4p holds most of the states is −7.08 eV, and the next band begins 1.30 eV above that.", "The rest of the states lies in shells that aren't named, such as most elements' outer s, or in no orbital, as between the atoms. At the conduction-band bottom it is so large that the named shells are a poor description. Most metals' empty p shells aren't projected on, so their neighbours' counts and shares take in part of that weight."]}, "run_times": {"this_property": ["Our DFT code, r²SCAN single point with density of states (18 atoms, 5×5×5 k-mesh, 10×10×10 k-mesh for the density of states): 34 s on 16 vCPUs (Intel Xeon)."]}}